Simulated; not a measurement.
{"formula": "LiYPtGe", "space_group": "F-43m", "property": "refractive index and optical absorption", "method": {"name": "r²SCAN by independent particles, moved to HSE06's gap, without excitons, local fields, phonons or spin–orbit coupling", "program": "dft", "known_error": "In our tests on 54 crystals with direct gaps over 1.2 eV, it missed the refractive index measured below the gap by 3% on average, while Abbe numbers were about a quarter too high, and absorption near the edge was often only half the measured."}, "notes": ["The onsets share the error of HSE06's gap. In our tests on nine compounds of Pd, Pt or Ir without moments, none an oxide, fluoride or chloride, HSE06 missed the measured gap by 0.3 eV on average, either way.", "The remaining notes are on the crystal's structure and ground state.", "In an intermetallic compound, boride, carbide or silicide of a transition metal, the gap in r²SCAN can be too wide as well as too narrow."], "caution": "Some of these results are doubtful; see the notes after them.", "values": {"refractive_index_at_long_wavelengths": 4.25, "electronic_permittivity": 18.1, "refractive_index_at_589_nm": 4.99, "abbe_number": null, "onset_of_direct_absorption_at_1_per_μm_eV": 1.31, "onset_above_band_gap_eV": 0.22, "onset_of_direct_absorption_at_10_per_μm_eV": 1.37, "direct_absorption_at_589_nm_per_μm": 33, "efficiency_of_an_ideal_solar_cell_0.5_μm_thick_by_direct_absorption_percent": 25.9}, "structure": {"cell": {"a": 6.504}, "sites": [["Li", "4a", 0, 0, 0], ["Y", "4c", 0.25, 0.25, 0.25], ["Pt", "4b", 0.5, 0.5, 0.5], ["Ge", "4d", 0.75, 0.75, 0.75]], "relaxed_in": "r²SCAN", "starting_structure": "a calculated one from the Open Quantum Materials Database"}, "ground_state": {"method": "r²SCAN", "program": "dft", "energy_above_hull_meV_per_atom": 80, "magnetic_order": "none"}, "notes_on_the_results": {"notes": ["Every transition is moved up by 0.38 eV, which makes the least direct gap 1.31 eV, as in HSE06. The band gap in HSE06 is 1.08 eV, and without phonons nothing is absorbed between the two.", "The transition across r²SCAN's least direct gap, at Γ, is allowed: its Kane energy 2|p|²/m is 5.11 eV, as a mean over polarisations. That is summed over the 3 transitions within about 0.03 eV of the lowest.", "Up to 8 eV, the mean ε₂, smoothed by 0.1 eV, has peaks of 35 at 3.0 eV, 20 at 4.7 eV, 15 at 5.6 eV and 11 at 6.5 eV.", "Light of 589 nm lies above the direct gap, so the index there is the real part of a complex one, which we haven't tested and which can change fast with the wavelength. The index doesn't rise from 656 nm to 486, where it is 4.97 and 4.84, so it has no Abbe number.", "Sunlight (AM1.5G) offers 44.5 mA/cm² above the band gap of 1.08 eV, of which a film 500 nm thick on a mirror, with no reflection at its front, absorbs 35.7 by direct transitions. With only the radiative loss of a perfect absorber with that gap, a film's efficiency would be 25.9%.", "Spin–orbit coupling, which is left out, narrows the least direct gap by 0.16 eV, and may move the onsets by as much."]}, "run_times": {"this_property": ["HSE06 single point with band energies (4 atoms, 6×6×6 k-mesh, bands at 1 k-point): 8 s on 16 vCPUs (Intel Xeon).", "r²SCAN single point with independent-particle optics (4 atoms, 8×8×8 k-mesh, 48 bands, k·p interpolation between the k-points): 21 s on 4 vCPUs (Intel Xeon).", "r²SCAN single point with independent-particle optics (4 atoms, 8×8×8 k-mesh, 1 k-point for the optics, 17 empty bands): 10 s on 4 vCPUs (Intel Xeon).", "Together these used 4.2 vCPU-minutes."]}}